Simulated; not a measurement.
{"formula": "Ca3RhAg", "space_group": "Fmmm", "property": "optical response and colour of a metal", "method": {"name": "r²SCAN", "program": "dft", "known_error": "In our tests on 21 metals, its reflectance near 633 nm missed the measured one by 4 percentage points in the median, but by 19 to 28 in copper, TiN and AuAl₂, and in an earlier test by 38 in VN."}, "notes": ["The spectrum is that of independent particles, without local fields or spin–orbit coupling. The free electrons' damping isn't calculated, but taken as 0.1 eV. The transitions between bands are smeared by 0.1 eV, and their lifetimes, which would smooth peaks and dips, are left out.", "A reflectance is a flat surface's at normal incidence, and the colour is that of its mirror reflection in daylight. They and ε are means over polarisations. The film is free-standing and has that mean ε, and the sunlight is AM1.5G. The sphere is far smaller than the wavelength, and a value for a range is a mean over photon energy.", "r²SCAN puts the filled d bands of Ag too high, so any transitions from them begin too low, in a true metal by some tenths of an eV.", "The lowest plasmon is taken as the first energy at which ε₁ rises through zero with an ε₂ under 2, or under 5 if that zero is sharp. The strongest peak of energy loss can lie far higher. Over 8 eV ε₁ often grazes zero, so the plasmon can be many eV wide, and another zero could have counted. Its energy hasn't been tested against measurement."], "values": {"unscreened_plasma_energy_of_free_electrons_eV": 3.57, "least_unscreened_plasma_energy_over_polarisations_eV": 3.3, "polarisation_of_plasmon_and_onset": "along a", "lowest_plasmon_eV": 8.45, "interband_onset_eV": null, "reflectance_percent": {"450 nm": 50, "550 nm": 56, "633 nm": 59, "650 nm": 60}, "permittivity_at_633_nm": {"ε1": -6.6, "ε2": 11}, "interband_ε2": {"0.5 eV": 45, "0.75 eV": 35, "1 eV": 30, "1.25 eV": 25, "1.5 eV": 18, "2 eV": 11, "3 eV": 5.5, "5 eV": 3.9}, "plasmonic_quality_−ε1/ε2_at_633_nm": 0.58, "colour_CIELAB": {"L*": 80, "a*": 0, "b*": 6, "C*": 6}, "sunlight_absorbed_by_an_opaque_piece_percent": 39, "daylight_through_a_10_nm_film_percent": 40, "width_of_hyperbolic_range_eV": 0.0, "absorption_of_a_small_sphere_in_water_um2_per_um3": {"400 to 700 nm": 33, "700 to 1350 nm": 6.6}, "mean_interband_ε2_from_800_to_2500_nm": 30}, "structure": {"cell": {"a": 6.478, "b": 9.93, "c": 16.067}, "sites": [["Ca", "8i", 0, 0, 0.1948], ["Ca", "16m", 0, 0.1846, 0.3911], ["Rh", "8f", 0.25, 0.25, 0.25], ["Ag", "8g", 0.2056, 0, 0]], "relaxed_in": "r²SCAN", "starting_structure": "a calculated one from the Alexandria database"}, "ground_state": {"method": "r²SCAN", "program": "dft", "energy_above_hull_meV_per_atom": 26, "magnetic_order": "none"}, "notes_on_the_results": {"notes": ["The free electrons' plasma energy is 3.57 eV (4.0 along a, 3.3 along b and 3.4 along c). The plasmon is given for light polarised along a, where the crystal conducts best. That polarisation's ε₁ first rises through zero at 4.29 eV, but with an ε₂ of 3.2 that is too damped to count as a plasmon. With such a loss a zero counts only if its width is under a fifth of its energy, and this one's width is 1.63 eV. The lowest zero that is sharp, or has little loss, is the plasmon at 8.45 eV.", "For light polarised along a, the ε₂ of the transitions between bands is already over 1 at 0.3 eV, the lowest energy that is looked at, so no onset is given. A clear window, in which it stays under 1 just above the plasmon, is looked for only where the plasmon lies under 5 eV.", "At 633 nm, by axis, ε is −10 + 11i along a, −5.8 + 11i along b and −3.6 + 12i along c. Depending on the polarisation, it reflects 68% along a, 57% along b and 53% along c, a contrast of 15 points.", "Between 0.5 and 5 eV, a small sphere of it in water absorbs with its most prominent peak at 3.73 eV, where its cross-section for each volume is 77 μm² per μm³ and ε is −1.9 + 2.9i for the polarisation that absorbs most. By 5 eV that cross-section has risen further, to 108. The sphere's plasmon needs ε₁ near −3.5 and a small ε₂.", "From 4.13 eV to 4.58 eV, ε₁ is negative for one polarisation and positive for another, and that is the widest of several such stretches. But to count as hyperbolic it has to be larger in size than ε₂ in both, and no such range is 0.05 eV wide. Within that stretch it comes nearest at 4.44 eV, where ε is 0.59 + 3.8i along a, 0.13 + 4.9i along b and −1.0 + 4.9i along c."]}, "run_times": {"this_property": ["r²SCAN single point with independent-particle optics (10 atoms, 240 k-points, 120-point k-mesh for the optics, 180 bands, k·p interpolation between the k-points): 2.0 min on 4 vCPUs (AMD EPYC)."]}}